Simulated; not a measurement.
{"formula": "Cs2WBr6", "space_group": "Fm-3m", "property": "Bader charges", "method": {"name": "r²SCAN+U+rVV10 (U = 3 eV on W), with Bader's analysis of the density", "program": "our DFT code", "known_error": "In our tests on over 100 crystals, our DFT code's and VASP's mean charges of an element differed by 0.01 e in the median, and by about 0.3 e at most, in perchlorates, where our DFT code's match a calculation with all the electrons."}, "notes": ["A Bader charge is not an oxidation state: in a salt it's usually smaller, and in an alloy it also counts how the atoms share the space.", "Our own script averages the atoms' charges, and gives any maximum of the density on a bond between two like atoms of a non-metal or metalloid to those atoms.", "The values leave out spin–orbit coupling.", "The remaining notes are on the crystal's structure and ground state.", "The magnetic orders were compared without spin–orbit coupling, which is strong on W, and can change which is lowest.", "r²SCAN+U+rVV10 can choose the wrong magnetic order, or give one to a crystal that really has none."], "caution": "The crystal's structure or ground state is in some doubt; see the notes after the results.", "structure": {"cell": {"a": 10.678}, "sites": [["Cs", "8c", 0.25, 0.25, 0.25], ["W", "4a", 0, 0, 0], ["Br", "24e", 0.2397, 0, 0]], "relaxed_in": "r²SCAN+U+rVV10 (U = 3 eV on W)", "starting_structure": "a measured one from the Crystallography Open Database"}, "values": {"mean_charges_e": {"Cs": 0.85, "W": 1.85, "Br": -0.59}, "mean_basin_volumes_Å3": {"Cs": 36.5, "W": 14.4, "Br": 36.1}}, "ground_state": {"method": "r²SCAN+U+rVV10", "program": "our DFT code", "energy_above_hull_meV_per_atom": 0, "magnetic_order": "antiferromagnetic"}, "notes_on_the_results": {"notes": ["The remaining notes are on the crystal's structure and ground state.", "The spins lie 7.6 Å or more apart and hardly couple, so they would be paramagnetic at all but the lowest temperatures.", "The gap in r²SCAN+U+rVV10 may be too narrow, but a U on Mo or W can also open a gap in a crystal that is really a metal."]}, "run_times": {"this_property": ["Our DFT code, r²SCAN+U+rVV10 single point with Bader charges (18 atoms, 64 k-points, spin-polarised): 32 s on 16 vCPUs (AMD EPYC)."]}}